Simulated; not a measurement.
{"formula": "Ca2TiReO6", "space_group": "P2_1/m", "property": "effective masses", "method": {"name": "r²SCAN+U without spin–orbit coupling or phonons, as the bare bands' conductivity masses, averaged over each edge's carriers at 300 K", "program": "The DFT code and BoltzTraP2 26.3.1"}, "notes": ["A carrier's mass is the harmonic mean over directions.", "The distance to the next band is the least at one k-point, among the states within 0.1 eV of the edge.", "Spin–orbit coupling on its heavy atoms can change the masses markedly.", "The moments are held in their order, which a real crystal may have lost at 300 K. Another order, even of nearly the same energy, can halve or double a heavy mass.", "These masses can depend strongly on the U, and with the same U two codes differed by a quarter in one of our tests. Real carriers in such a crystal may hop as small polarons, which are left out.", "The remaining notes are on the crystal's structure and ground state.", "With spin–orbit coupling a gap in r²SCAN+U is usually too narrow, so it needn't be nearer the real one than the gap without.", "The magnetic orders were compared without spin–orbit coupling, which is strong on Re, and can change which is lowest.", "r²SCAN+U can choose the wrong magnetic order, or give one to a crystal that really has none."], "caution": "Some of these results are doubtful; see the notes after them.", "values": {"electron_mass_mₑ": 3.3, "electron_masses_by_direction_mₑ": {"at 22° from [10−1]": 2.4, "at 23° from a": 3.4, "along b": 5.2}, "electron_density_of_states_mass_mₑ": 4.4, "effective_density_of_conduction_states_at_300_K_per_cm3": 2.3e+20, "distance_to_the_next_conduction_band_of_its_spin_eV": 0.0, "hole_mass_mₑ": 3.0, "hole_masses_by_direction_mₑ": {"along b": 2.1, "at 14° from [10−1]": 3.4, "at 15° from [101]": 4.3}, "hole_density_of_states_mass_mₑ": 8.6, "effective_density_of_valence_states_at_300_K_per_cm3": 6.4e+20, "distance_to_the_next_valence_band_of_its_spin_eV": 0.0}, "structure": {"cell": {"a": 5.397, "b": 7.688, "c": 5.521, "beta": 89.99}, "sites": [["Ca", "2e", 0.0119, 0.25, 0.5499], ["Ca", "2e", 0.4916, 0.25, 0.0454], ["Ti", "2a", 0, 0, 0], ["Re", "2d", 0.5, 0, 0.5], ["O", "2e", 0.5814, 0.25, 0.4796], ["O", "2e", 0.9192, 0.25, 0.9769], ["O", "4f", 0.2011, 0.0429, 0.291], ["O", "4f", 0.2929, 0.0422, 0.7966]], "relaxed_in": "r²SCAN+U (U = 1.4 eV on Ti)", "starting_structure": "a calculated one from the Open Quantum Materials Database"}, "ground_state": {"method": "r²SCAN+U", "program": "dft", "energy_above_hull_meV_per_atom": 17, "magnetic_order": "antiferromagnetic"}, "notes_on_the_results": {"notes": ["Two bands of one spin meet at the valence top, to within 5 meV.", "The gap of these bands, 1.27 eV, is well under HSE06's, 2.22, but HSE06 can overstate the gaps of such compounds, so either may be the nearer.", "The magnetic cell is twice as large as the crystal's primitive cell. That folds the bands, so the next band can be the same one, brought from another wavevector.", "The remaining notes are on the crystal's structure and ground state.", "The ground state's band edges weren't searched for again with spin–orbit coupling, so its gap with that may be too wide.", "The crystal has moments on Re, which has no U, and in our tests on such compounds the gap in r²SCAN+U was typically a third of HSE06's."], "on_the_method": {"known_error": "We have no test on magnets or on bands as narrow as its electrons' and holes', whose masses depend strongly on the functional and the U, and whose real carriers often hop as small polarons."}}, "run_times": {"this_property": ["r²SCAN+U single point with band energies, 6 runs (40 atoms, 90 k-points, spin-polarised): from 26 s (bands at 1 k-point) to 6.4 min (bands at 320 k-points) on 16 vCPUs, summing to 21 min.", "BoltzTraP2, band interpolation and Boltzmann transport (40 atoms, 24 bands, 561 irreducible k-points): 10 s on 4 vCPUs (AMD EPYC).", "Together these used 5.6 vCPU-hours."]}}